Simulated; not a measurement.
{"formula": "CaHfS3", "space_group": "Pnma", "property": "point defect", "of": {"defect": "interstitial Hf"}, "method": {"name": "r²SCAN supercell at one k-point, searched from several starting structures in PBEsol, corrected for its size, and set against HSE06's band edges", "program": "VASP 6.6.1, with our DFT code for the band edges and the permittivity, and pydefect 0.10.1 for the correction", "known_error": "This sort of defect wasn't checked systematically, but donors' levels deeper than 0.1 eV were 0.4 eV from measured ones on average, and anion vacancies' 0.6 eV; formation energies were 0.5 eV off for Schottky and Frenkel pairs, nearly all in halides, and a like calculation of neutral oxygen vacancies was 0.8 eV off."}, "notes": ["Charges from +4 to 0 were calculated, in a supercell of 60 atoms whose images lie 9.6 Å apart. There, at one mean-value k-point, away from Γ, VASP relaxed 14 defect structures with PBEsol, and then, with r²SCAN, the best at each charge that the defect held. A relaxation stops, often at its first step in the second functional, once it is predicted to gain under 4 meV more in the first or 8 meV in the second, and that gain is counted. One that runs out of steps may have up to 50 meV left. The size correction (after Kumagai and Oba) uses a static permittivity of 32 to 34 by axis.", "The remaining notes are on the crystal's structure and ground state.", "The gap in r²SCAN is typically 20 to 30% too narrow, by our tests."], "values": {"host_band_gap_eV": 2.34, "stable_charges": [4, 3, 2, 1, 0], "further_charges_may_be_stable": true, "transition_levels": [{"charges": "+4/+3", "above_valence_band_eV": 1.57, "below_conduction_band_eV": 0.77, "kind": "electron localised at the defect"}, {"charges": "+3/+2", "above_valence_band_eV": null, "below_conduction_band_eV": null}, {"charges": "+2/+1", "above_valence_band_eV": 2.13, "below_conduction_band_eV": 0.21}, {"charges": "+1/0", "above_valence_band_eV": null, "below_conduction_band_eV": null}], "formation_energy_with_fermi_level_at_valence_band_top_eV": {"+4": -4.25, "+3": -2.67, "+2": -0.81, "+1": 1.32, "0": 3.64}, "formation_energy_with_fermi_level_in_mid_gap_eV": 0.43, "growth_for_these_energies": {"favours_the_defect": "most", "chemical_potentials_from_elements_at_0_K_eV": {"Hf": -1.71}, "in_equilibrium_with": ["the phases into which the crystal would decompose, in its place", "solid HfS₂ from the Materials Project", "solid Ca₆HfS₈ (structure by analogy)", "solid CaHf₄S₈ (structure by analogy)"]}, "opposite_growth": {"chemical_potentials_from_elements_at_0_K_eV": {"Hf": -5.27}, "in_equilibrium_with": ["the phases into which the crystal would decompose, in its place", "solid HfS₂ from the Materials Project", "solid HfS₃ from the Materials Project"], "adds_to_formation_energy_eV": 3.55}, "unpaired_electrons": {"+4": 0, "+3": 1, "+2": null, "+1": 1, "0": 0}, "capture_of_a_carrier": {"charge_before": 3, "captures": "hole", "zero_phonon_line_eV": 1.57, "relaxation_energy_eV": 0.5, "mean_phonon_energy_meV": 30, "huang_rhys_factor": 16.8, "classical_barrier_to_nonradiative_capture_eV": 0.57, "emission_peak_if_radiative_eV": 1.07, "emission_width_at_300_K_eV": 0.4}}, "structure": {"cell": {"a": 6.999, "b": 9.562, "c": 6.533}, "sites": [["Ca", "4c", 0.0908, 0.25, 0.4681], ["Hf", "4a", 0, 0, 0], ["S", "4c", 0.4672, 0.25, 0.622], ["S", "8d", 0.1911, 0.5616, 0.6841]], "relaxed_in": "r²SCAN", "starting_structure": "a calculated one from the Materials Project"}, "ground_state": {"method": "r²SCAN", "program": "our DFT code", "energy_above_hull_meV_per_atom": 30, "magnetic_order": "none"}, "notes_on_the_results": {"notes": ["Aligned by the mean electrostatic potential, HSE06's valence-band top lies 0.33 eV below r²SCAN's, and its conduction-band bottom 0.17 eV above r²SCAN's, whose gap is 1.85 eV with the supercell's settings. These values leave out spin–orbit coupling, which narrows the ground state's gap by 0.06 eV. Unless it is said below, a deep level stays put while those edges move, so its depth changes by that edge's shift.", "At the level (+4/+3) the electron is localised on a pair of Hf that were 3.36 Å apart. Its energy is taken from the orbital that it fills, in the distorted cell with that orbital empty, since r²SCAN would spread it out, and moves with the conduction-band bottom from r²SCAN to HSE06. The level (+3/+2) isn't settled, since if the localised electron comes out too deep, it comes out too near the conduction band. The crossing (+4/+2) doesn't depend on that, and lies 1.72 eV above the valence-band top. It isn't clear whether one of its orbitals shifts with a band edge from r²SCAN to HSE06, which leaves its donor level and its acceptor level unsettled.", "At a charge of +4, it has 4 S at 2.32 to 2.51 Å, and one Ca atom has moved 0.7 Å away from it. At a charge of +2, it has 5 S at 2.37 to 2.67 Å, and one Ca atom has moved 0.7 Å away from it. At a charge of +1, with one unpaired electron and 67% of the atoms' spin on two Hf, it has 5 S at 2.42 to 2.83 Å, and one Ca atom has moved 0.7 Å away from it. At a charge of 0, it has 5 S at 2.43 to 2.86 Å, and one Ca atom has moved 0.7 Å away from it. At a charge of +3 the defect has the localised electron. It is shared by two Hf, which close from 3.36 to 3.11 Å and hold 36% and 27% of its orbital.", "These energies put the crystal 30 meV per atom above its competing phases of other formulas, which is within the functional's error, so it is taken as level with them, which narrows the chemical potentials' range or fixes them. From its element at 0 K, whatever else that would form, it costs 1.71 eV less.", "At a charge of +3 the defect can capture a hole from the valence-band top, which frees 1.57 eV. The atoms then move, by 3.4 amu^½ Å in mass-weighted distance, and give 0.50 eV to phonons, so the emission peaks at 1.07 eV. Of that relaxation, 0.20 eV is the correction for the cell's size, mostly for the ions' polarisation beyond it. The motion and its forces are only those within the cell. By the forces that set off that motion, the phonons' mean energy is 30 meV, and so the Huang–Rhys factor is 17. That makes the band 0.29 eV wide at half its height in the cold, and 0.40 eV at 300 K. The two states' parabolas cross 0.57 eV up, which is the classical barrier to capture without light. Any error in HSE06's gap passes into these energies. Stiff modes rule the phonons' mean energy, so the Huang–Rhys factor is a lower bound. In our tests in GaN, this method's emission peaks were 0.15 to 0.9 eV too low.", "Where Hf has a partly filled d or f shell, its levels are less sure, since r²SCAN misplaces such a shell. The spin isn't settled, since with two unpaired electrons the charge of +2 lies only about 0.03 eV higher than with none. No run was made at a negative charge, since the search stops where PBEsol shows no level of the defect's own for more electrons, so such a state isn't ruled out.", "These numbers aren't settled, and are only for information. Counted from the valence-band top, the runs put the level (+3/+2) at 1.86 eV and the level (+1/0) at 2.32 eV.", "With the Fermi level less than 1.06 eV above the valence-band top its energy is below zero, so it would form until it had pushed the Fermi level back.", "The charges +3 and +1 are stable by 0.14 eV at most, which is within this method's error, so they may not all be stable. Each charge's spin was chosen at a k-point that splits degenerate levels, and in PBEsol unless another came close there, so a higher one may be the true one. Only its likeliest places were calculated, so a lower one may have been missed. Only the nearest neighbours are listed, so longer bonds may be left out."]}, "run_times": {"this_property": ["Our DFT code, r²SCAN single point (20 atoms, 24 k-points): 15 s on 4 vCPUs (AMD EPYC).", "Our DFT code, HSE06 single point with band energies (20 atoms, 24 k-points, bands at 4 k-points): 3.3 min on 16 vCPUs (AMD EPYC).", "Our DFT code, r²SCAN single point with band energies (20 atoms, 54 k-points, bands at 4 k-points): 21 s on 4 vCPUs (AMD EPYC).", "Our DFT code, r²SCAN DFPT Γ-point phonons, permittivity and Born charges with their ground state (20 atoms, 36 k-points, further k-points of its own for the field's response): 2.5 min on 16 vCPUs (AMD EPYC).", "pydefect, finite-size charge corrections, 24 runs: 2 to 6 s each on 4 vCPUs (AMD EPYC), summing to 73 s.", "Its runs, timed or not, include those on the perfect crystal, and any on an element, but not those behind its hull of competing phases."]}}